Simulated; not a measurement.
{"formula": "C8H18Cl3O5Pr", "space_group": "P-1", "property": "effective masses", "method": {"name": "r²SCAN+rVV10 without spin–orbit coupling or phonons, as the bare bands' conductivity masses, averaged over each edge's carriers at 300 K", "program": "Our DFT code and BoltzTraP2 26.3.1"}, "notes": ["A carrier's mass is the harmonic mean over directions.", "The distance to the next band is the least at one k-point, among the states within 0.1 eV of the edge.", "A density-of-states mass gives the effective density of states at 300 K, and can lie under the conductivity mass where a band isn't parabolic.", "Real 4f levels, which are left out, can lie within the gap, and then take the place of a band edge.", "Values are capped at 50 mₑ. A heavier mass is only rough, and the interpolation's noise can make it far too light.", "Coordinates of k are in the reciprocal axes of the conventional cell.", "The remaining notes are on the crystal's structure and ground state.", "Pr is calculated as trivalent, with its 4f electrons held in the core, so their moment and levels are left out. Its PAW file is pslibrary's, regenerated with an added f projector that was set by agreement with VASP.", "Pr's filled 4f level can really lie above the anions' bands, and narrow the gap greatly.", "The gap in r²SCAN+rVV10 is usually too narrow, unless a real 4f level lies inside it."], "structure": {"cell": {"a": 8.384, "b": 9.32, "c": 9.5, "alpha": 86.28, "beta": 72.52, "gamma": 78.02}, "sites": [["Pr", "2i", 0.0067, 0.2973, 0.1655], ["H", "2i", -0.0011, 0.8931, 0.4517], ["H", "2i", 0.1092, 0.74, 0.3368], ["H", "2i", 0.1326, 0.3758, 0.5795], ["H", "2i", 0.1448, 0.0647, 0.8119], ["H", "2i", 0.1583, 0.8848, 0.0125], ["H", "2i", 0.1965, 0.5105, 0.3392], ["H", "2i", 0.2337, 0.2072, 0.4836], ["H", "2i", 0.264, 0.3556, 0.8717], ["H", "2i", 0.3036, 0.8744, 0.4028], ["H", "2i", 0.3303, 0.6899, 0.4721], ["H", "2i", 0.3394, 1, 0.8554], ["H", "2i", 0.3699, 0.9825, 0.5845], ["H", "2i", 0.3864, 0.4041, 0.3672], ["H", "2i", 0.3875, 0.4706, 0.0707], ["H", "2i", 0.427, 0.8075, 0.6645], ["H", "2i", 0.4717, 0.1437, 0.9966], ["H", "2i", 0.4562, 0.6652, 0.8765], ["H", "2i", 0.4715, 0.7135, 0.1297], ["C", "2i", 0.0815, 0.7847, 0.4471], ["C", "2i", 0.1624, 0.3189, 0.475], ["C", "2i", 0.2421, 0.7958, 0.4799], ["C", "2i", 0.243, 0.9676, 0.8152], ["C", "2i", 0.2643, 0.3987, 0.3504], ["C", "2i", 0.322, 0.9001, 0.6651], ["C", "2i", 0.4232, 0.3546, 0.0963], ["C", "2i", 0.4345, 0.2592, 0.9707], ["O", "2i", 0.0078, 0.3083, 0.4439], ["O", "2i", 0.168, 0.8588, 0.9111], ["O", "2i", 0.1908, 0.8504, 0.6274], ["O", "2i", 0.2709, 0.2775, 0.9461], ["O", "2i", 0.2905, 0.3173, 0.2199], ["Cl", "2i", 0.0683, 0.6012, 0.1094], ["Cl", "2i", 0.192, 0.0105, 0.1752], ["Cl", "2i", 0.313, 0.5152, 0.7103]], "relaxed_in": "r²SCAN+rVV10", "starting_structure": "a measured one from the Crystallography Open Database"}, "values": {"electron_mass_mₑ": 38, "electron_masses_by_direction_mₑ": {"at 14° from the normal to the ab plane": 19, "at 9° from [1−10]": "over 50", "at 14° from [110]": "over 50"}, "electron_density_of_states_mass_mₑ": 15, "effective_density_of_conduction_states_at_300_K_per_cm3": 1.4e+21, "conduction_bottom_at": "zone-boundary point k = (0.5, 0.5, 0)", "distance_to_the_next_conduction_band_eV": 0.04, "hole_mass_mₑ": 6.9, "hole_masses_by_direction_mₑ": {"at 4° from a": 2.7, "at 4° from the normal to the ac plane": 21, "normal to the ab plane": "over 50"}, "hole_density_of_states_mass_mₑ": 7.1, "effective_density_of_valence_states_at_300_K_per_cm3": 4.7e+20, "valence_top_at": "Γ", "distance_to_the_next_valence_band_eV": 0.05}, "ground_state": {"method": "r²SCAN+rVV10", "program": "our DFT code", "energy_above_hull_meV_per_atom": 167, "magnetic_order_without_4f_moments": "none"}, "notes_on_the_results": {"notes": ["Electrons, whose edge lies at the zone-boundary point k = (0.5, 0.5, 0): 19.2 mₑ at 14° from the normal to the ab plane, 71 at 9° from [1−10] and 82 at 14° from [110], with a harmonic mean of 38.2. Their density-of-states mass, with all bands and valleys, is 14.5 mₑ. At the edge's own wavevector, the next band lies 0.13 eV higher. Among the states within 0.1 eV of the edge, that vertical distance falls to about 0.04 eV.", "Holes, whose edge lies at Γ: 2.68 mₑ at 4° from a, 21.0 at 4° from the normal to the ac plane and 87 normal to the ab plane, with a harmonic mean of 6.93. Their density-of-states mass, with all bands and valleys, is 7.06 mₑ. At the edge's own wavevector, the next band lies 0.17 eV lower. Among the states within 0.1 eV of the edge, that vertical distance falls to about 0.05 eV."], "on_the_method": {"known_error": "We have no test on crystals of molecules or on bands as narrow as its electrons' and holes', whose masses depend strongly on the functional, and whose real carriers often hop as small polarons."}}, "run_times": {"this_property": ["Our DFT code, r²SCAN+rVV10 single point with band energies, 5 runs (70 atoms, 3×3×3 k-mesh): from 16 s (bands at 1 k-point) to 3.5 min (bands at 320 k-points) on 16 vCPUs (Intel Xeon), summing to 7.8 min.", "BoltzTraP2, band interpolation and Boltzmann transport (70 atoms, 12 bands, 287 irreducible k-points): 3 s on 4 vCPUs (AMD EPYC).", "Together these used 2.1 vCPU-hours."]}}